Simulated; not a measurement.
{"material": "amorphous Sn₄₄Zn₃₀Si₁₄In₁₂ oxide", "nominal_atomic_percent": {"In": 4.55, "O": 62.12, "Si": 5.3, "Sn": 16.67, "Zn": 11.36}, "how_its_cells_were_made": "The learned potential PET-MAD-S 1.6 cooled 6 melts of about 99 atoms (starting temperature 3200 to 3700 K) at 70 to 81 K/ps, with its pressure corrected to DFT's, to 45% of their starting temperature, and then to 300 K in a few ps. VASP, in r²SCAN+rVV10 without spin, then relaxed each glass's atoms and volume at 0 K. Springs kept the hot anions from pairing. So fast a quench leaves more disorder than a real glass has, and the composition may really crystallise or unmix.", "cell": "Number 5 of 6. One cell's values scatter about the glass's.", "atoms_in_the_cell": {"In": 4, "O": 61, "Si": 5, "Sn": 17, "Zn": 11}, "structure": {"method": "A learned potential's quench, last relaxed in r²SCAN+rVV10 by our DFT code.", "cubic_cell_side_angstrom": 10.842, "positions_angstrom": {"In": [[3.98, 8.8, 5.54], [1.45, 2.41, 9.77], [4.47, 2.64, 4.19], [0.96, 9.46, 10.17]], "O": [[2.38, 3.03, 0.62], [2.86, 1.62, 3.14], [0.7, 2.12, 6.84], [4.07, 7.1, 3.8], [4.43, 8.26, 1.2], [8.66, 4.57, 2.75], [1.16, 7.59, 3.99], [8.65, 3.48, 6.25], [10.73, 7.37, 7.14], [5.61, 1.06, 3.28], [7.79, 4.31, 0.08], [9.88, 7.36, 1.97], [3.11, 8.95, 9.99], [10.73, 10.08, 8.33], [5.02, 1.28, 8.42], [3.36, 7.31, 6.69], [1.75, 5.2, 5.17], [0.25, 4.6, 7.6], [7.7, 0.93, 10.36], [1.34, 10.51, 3.32], [9.64, 10.42, 2.91], [1.22, 8.5, 1.24], [7.46, 10.58, 5.17], [6.81, 6.6, 2.62], [8.62, 8.3, 4.31], [6.0, 3.5, 2.87], [6.74, 9.49, 2.06], [2.76, 3.26, 8.4], [5.36, 9.19, 7.66], [8.84, 1.79, 4.32], [0.41, 7.47, 9.86], [3.12, 10.61, 1.33], [10.66, 2.53, 1.41], [2.64, 6.2, 1.07], [9.65, 5.7, 4.87], [5.39, 2.17, 0.77], [8.01, 8.57, 6.79], [10.29, 10.65, 0.06], [6.1, 3.62, 8.71], [5.22, 5.09, 0.34], [5.85, 6.39, 7.7], [3.9, 9.84, 3.73], [3.51, 6.09, 8.97], [7.77, 1.54, 1.95], [2.13, 0.42, 9.08], [3.02, 10.27, 6.79], [10.22, 2.26, 9.45], [8.03, 9.32, 9.5], [6.04, 8.42, 4.9], [8.31, 6.36, 8.74], [5.13, 10.31, 10.42], [0.45, 2.8, 4.15], [3.28, 2.47, 5.9], [3.26, 4.14, 2.99], [0.08, 10.32, 5.69], [10.66, 5.07, 10.42], [6.09, 7.23, 10.12], [4.04, 4.79, 6.74], [5.89, 2.45, 5.89], [8.67, 1.04, 7.51], [0.8, 5.16, 2.44]], "Si": [[4.21, 6.23, 7.5], [3.95, 9.61, 0.43], [7.52, 8.97, 5.31], [2.88, 0.0, 2.95], [6.26, 2.03, 2.15]], "Sn": [[6.73, 5.29, 9.56], [10.34, 6.15, 8.65], [1.23, 0.25, 7.12], [1.9, 3.82, 6.6], [9.49, 3.73, 4.39], [0.15, 8.94, 2.85], [0.61, 6.49, 0.82], [7.68, 1.66, 5.95], [2.47, 6.0, 3.38], [1.46, 3.14, 2.41], [4.63, 2.96, 7.44], [6.9, 8.09, 8.42], [4.08, 10.4, 8.56], [5.55, 8.14, 2.91], [4.13, 6.71, 10.7], [9.17, 0.27, 9.27], [8.69, 6.53, 3.32]], "Zn": [[9.54, 3.58, 0.22], [9.94, 9.04, 6.79], [0.44, 6.58, 5.55], [7.04, 10.03, 0.24], [7.63, 10.82, 3.2], [6.23, 2.01, 9.88], [9.87, 2.94, 7.64], [9.59, 0.94, 1.46], [4.13, 3.65, 1.05], [6.85, 4.8, 1.75], [10.63, 0.81, 4.28]]}}, "density": {"method": "The volume that VASP's r²SCAN+rVV10 gave after the learned potential's quench.", "known_error": "It was 4% from the measured density (root mean square) in 45 oxide glasses and dense films.", "g_per_cm3": 5.62}, "thermal_conductivity": {"method": "Calculated by the harmonic theory of Allen and Feldman, in r²SCAN+rVV10 without spin, by our plane-wave PAW DFT code. That relaxed the cell's atoms again at its volume, to 0.003 eV/Å, and found its force constants by perturbation theory, at 500 eV and Γ. They were interpolated to 4×4×4 wavevectors, with the long-ranged forces of the Born charges. A mode's diffusivity sums its couplings to the others by the heat flux, and we gave that sum's delta function a Gaussian's standard deviation of 1.1 meV, which is four spacings of the lower half of the modes. The modes have Bose–Einstein statistics, and the structure is frozen at every temperature. Anharmonicity, the long free paths of sound waves, any electrons' heat and a film's interfaces are left out.", "known_error": "It usually reads low, and it failed its check on films. For about 55 bulk oxide glasses at room temperature, it gave a median 0.8 of the measured value, and 0.65 to 1.1 for eight in ten. About a quarter of those were measured as diffusivities, which we multiplied by our own heat capacities. For 19 oxide and nitride films the median was 0.8 too, but that range was 0.5 to 1.6, and it predicted the changes between one laboratory's films no better than assuming none. In–Zn and In–Ga–Zn oxides read 0.45 to 0.75, and no oxide of Hf or Zr could be checked. Other temperatures are nearly unchecked, and the cold values can be much lower still, as Si₃N₄'s was at 100 K.", "at_300_k_w_per_m_k": 0.718, "along_x_y_and_z_at_300_k_w_per_m_k": [0.711, 0.729, 0.714], "by_temperature_w_per_m_k": {"100 K": 0.42, "150 K": 0.543, "200 K": 0.624, "250 K": 0.68, "300 K": 0.718, "400 K": 0.766, "500 K": 0.792, "600 K": 0.808}}, "dielectric_response": {"method": "Perturbation theory in r²SCAN+rVV10 by our DFT code, on a shifted 2×2×2 mesh, with the ions' part from the harmonic modes at Γ. One soft mode can dominate that part in a cell.", "known_error": "These weren't themselves checked against measurements. In 356 oxide cells both constants were a median 2% above those of a method in VASP, whose static constant erred by about 25% against measured oxides. That one was 1.6 to 1.8 times too high for five of nine films with much La or Zr, and only 0.4 to 0.6 of the four highest measured constants, those of Nb₂O₅, SrTa₂O₆, LaLuO₃ and a bismuth borate.", "electronic_dielectric_constant": 3.82, "static_dielectric_constant": 13.8, "mean_born_charges_e": {"In": 3.34, "O": -1.98, "Si": 3.26, "Sn": 3.94, "Zn": 2.18}}, "run_times": ["r²SCAN+rVV10 relaxation, perturbation theory with a field and Allen–Feldman sums in our DFT code (98 atoms): 575 s on 16 vCPUs (AMD EPYC)."]}